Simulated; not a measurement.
{"material": "amorphous Ta₀.₈Sc₀.₂O₂.₃ on GaN", "family": "amorphous insulators on GaN and silicon carbide", "design": {"channel": "GaN", "host": "Ta", "guest": "Sc", "share": 0.2, "nitrogen": 0}, "what": "one periodic stack of amorphous Ta₀.₈Sc₀.₂O₂.₃ and GaN(0001), with two interfaces", "formula": "Ga120Sc6Ta24H18N120O78", "method": "Quenched from the melt with the learned potential PET-MAD, and partly relaxed in r²SCAN with the channel's inner planes held. The barriers use this stack's line-up, HSE06 edges for the channel, and dielectric-dependent PBE0 edges for the vibrating glass. The channel is two mirrored halves, whose backs are capped with hydrogen and face each other across a gap.", "check_against_measurements": {"summary": "Barriers for holes were compared with 18 photoemission values from three groups, mostly of simple oxides on GaN. A change of insulator within one group's values was 0.63 eV off, against 1.03 eV for predicting no change, but among the metal oxides alone it was hardly better than predicting no change. Barriers for electrons failed the same check (1.6 eV off, no better than no change), and oxynitrides, the interface's own dipole and the other properties are unchecked.", "properties": {"barrier for holes": {"bar": "missed, with an error in a change of 0.63 eV, where 0.5 was allowed and predicting no change gives 1.03", "least_change_taken_as_resolved": "0.65 eV"}}, "failed": {"barrier for electrons": "an error in a change of 1.63 eV, against a bar of 0.50 and 1.60 for predicting no change"}}, "known_limit": "Against 12 measured cases on GaN and SiC, ten of this method's conduction edges were within about 0.8 eV, as often high as low. MgO's was about 3 eV too low, and that of an oxide of Al and Ti 1.5 eV too high. So a change in the barrier for electrons between insulators was no better than predicting none.", "caveats": ["By our own rule, a cell is partly crystallised if its cations' strongest Bragg peak is over half a perfect crystal's. Glassy ones have 0.15 to 0.4 of it, and some lie between.", "The hybrid's gaps of these glasses can miss those of real films by about 2 eV either way. Silica's is 9.9 eV against a measured 8.9 (Afanas'ev and Stesmans, 2000), and MgO's barriers on GaN are 2.3 eV for holes and 0.1 for electrons, against a measured 1.2 and 2.8 (Supardan and colleagues, 2019)."], "against_photoemission": "This very pair wasn't compared. In the check's Ta₂O₅ on GaN, the insulator's conduction edge over the channel's valence edge is 0.78 eV above one group's measured value, and the barrier for holes is 0.44 eV above one group's measured value. This design may miss by another amount.", "quench_ps": 13.8, "partly_crystallised": false, "strongest_bragg_peak_of_the_cations": 0.284, "barriers_ev": {"electrons": 1.387, "holes": 1.177}, "r2scan_gap_at_one_k_point_ev": 2.348, "largest_force_left_ev_angstrom": 0.087, "structure_from_learned_potential": {"lattice_angstrom": [[9.567, 5.524, 0.0], [-9.567, 5.524, 0.0], [0.0, 0.0, 45.975]], "sites_fractional": [["Ga", 0.9995, 0.4991, 0.6085], ["Ga", 0.1659, 0.8329, 0.6099], ["Ga", 0.9998, 0.0025, 0.6103], ["Ga", 0.1682, 0.3342, 0.6099], ["Ga", 0.3319, 0.6692, 0.611], ["Ga", 0.33, 0.1658, 0.6104], ["Ga", 0.4984, 0.5003, 0.6118], ["Ga", 0.6686, 0.8342, 0.6103], ["Ga", 0.4998, 0.9978, 0.6081], ["Ga", 0.6646, 0.3337, 0.6088], ["Ga", 0.8292, 0.662, 0.6116], ["Ga", 0.8332, 0.1669, 0.6096], ["N", 0.1674, 0.6675, 0.5954], ["N", 0.3324, 0.0004, 0.5964], ["N", 0.1649, 0.1664, 0.5955], ["N", 0.3342, 0.5032, 0.597], ["N", 0.5004, 0.8302, 0.5961], ["N", 0.4965, 0.3333, 0.5966], ["N", 0.6651, 0.6656, 0.5969], ["N", 0.8337, 0.0008, 0.5959], ["N", 0.6671, 0.1681, 0.5956], ["N", 0.8321, 0.4992, 0.5957], ["N", 0.9959, 0.8321, 0.5979], ["N", 0.0005, 0.3318, 0.5962], ["Ga", 0.1675, 0.667, 0.5536], ["Ga", 0.333, 0.0002, 0.5538], ["Ga", 0.1663, 0.1666, 0.5536], ["Ga", 0.3339, 0.5008, 0.5543], ["Ga", 0.5, 0.8321, 0.5538], ["Ga", 0.4991, 0.3335, 0.554], ["Ga", 0.6663, 0.6663, 0.5544], ["Ga", 0.8335, 0.0, 0.5537], ["Ga", 0.6672, 0.1672, 0.5534], ["Ga", 0.8332, 0.5003, 0.5536], ["Ga", 0.999, 0.833, 0.5545], ["Ga", 0.0003, 0.3329, 0.5537], ["N", 0.0, 0.5, 0.5399], ["N", 0.1667, 0.8333, 0.5399], ["N", 0.0, 0.0, 0.5399], ["N", 0.1667, 0.3333, 0.5399], ["N", 0.3333, 0.6667, 0.5399], ["N", 0.3333, 0.1667, 0.5399], ["N", 0.5, 0.5, 0.5399], ["N", 0.6667, 0.8333, 0.5399], ["N", 0.5, 0.0, 0.5399], ["N", 0.6667, 0.3333, 0.5399], ["N", 0.8333, 0.6667, 0.5399], ["N", 0.8333, 0.1667, 0.5399], ["Ga", 0.0, 0.5, 0.4973], ["Ga", 0.1667, 0.8333, 0.4973], ["Ga", 0.0, 0.0, 0.4973], ["Ga", 0.1667, 0.3333, 0.4973], ["Ga", 0.3333, 0.6667, 0.4973], ["Ga", 0.3333, 0.1667, 0.4973], ["Ga", 0.5, 0.5, 0.4973], ["Ga", 0.6667, 0.8333, 0.4973], ["Ga", 0.5, 0.0, 0.4973], ["Ga", 0.6667, 0.3333, 0.4973], ["Ga", 0.8333, 0.6667, 0.4973], ["Ga", 0.8333, 0.1667, 0.4973], ["N", 0.1667, 0.6667, 0.4834], ["N", 0.3333, 1.0, 0.4834], ["N", 0.1667, 0.1667, 0.4834], ["N", 0.3333, 0.5, 0.4834], ["N", 0.5, 0.8333, 0.4834], ["N", 0.5, 0.3333, 0.4834], ["N", 0.6667, 0.6667, 0.4834], ["N", 0.8333, 1.0, 0.4834], ["N", 0.6667, 0.1667, 0.4834], ["N", 0.8333, 0.5, 0.4834], ["N", 0.0, 0.8333, 0.4834], ["N", 1.0, 0.3333, 0.4834], ["Ga", 0.1667, 0.6667, 0.4408], ["Ga", 0.3333, 1.0, 0.4408], ["Ga", 0.1667, 0.1667, 0.4408], ["Ga", 0.3333, 0.5, 0.4408], ["Ga", 0.5, 0.8333, 0.4408], ["Ga", 0.5, 0.3333, 0.4408], ["Ga", 0.6667, 0.6667, 0.4408], ["Ga", 0.8333, 1.0, 0.4408], ["Ga", 0.6667, 0.1667, 0.4408], ["Ga", 0.8333, 0.5, 0.4408], ["Ga", 0.0, 0.8333, 0.4408], ["Ga", 1.0, 0.3333, 0.4408], ["N", 0.0, 0.5, 0.4269], ["N", 0.1667, 0.8333, 0.4269], ["N", 0.0, 0.0, 0.4269], ["N", 0.1667, 0.3333, 0.4269], ["N", 0.3333, 0.6667, 0.4269], ["N", 0.3333, 0.1667, 0.4269], ["N", 0.5, 0.5, 0.4269], ["N", 0.6667, 0.8333, 0.4269], ["N", 0.5, 0.0, 0.4269], ["N", 0.6667, 0.3333, 0.4269], ["N", 0.8333, 0.6667, 0.4269], ["N", 0.8333, 0.1667, 0.4269], ["Ga", 0.0, 0.5, 0.3843], ["Ga", 0.1667, 0.8333, 0.3843], ["Ga", 0.0, 0.0, 0.3843], ["Ga", 0.1667, 0.3333, 0.3843], ["Ga", 0.3333, 0.6667, 0.3843], ["Ga", 0.3333, 0.1667, 0.3843], ["Ga", 0.5, 0.5, 0.3843], ["Ga", 0.6667, 0.8333, 0.3843], ["Ga", 0.5, 0.0, 0.3843], ["Ga", 0.6667, 0.3333, 0.3843], ["Ga", 0.8333, 0.6667, 0.3843], ["Ga", 0.8333, 0.1667, 0.3843], ["N", 0.1667, 0.6667, 0.3704], ["N", 0.3333, 1.0, 0.3704], ["N", 0.1667, 0.1667, 0.3704], ["N", 0.3333, 0.5, 0.3704], ["N", 0.5, 0.8333, 0.3704], ["N", 0.5, 0.3333, 0.3704], ["N", 0.6667, 0.6667, 0.3704], ["N", 0.8333, 1.0, 0.3704], ["N", 0.6667, 0.1667, 0.3704], ["N", 0.8333, 0.5, 0.3704], ["N", 0.0, 0.8333, 0.3704], ["N", 1.0, 0.3333, 0.3704], ["H", 0.3333, 1.0, 0.3482], ["H", 0.1667, 0.1667, 0.3482], ["H", 0.3333, 0.5, 0.3482], ["H", 0.5, 0.8333, 0.3482], ["H", 0.6667, 0.6667, 0.3482], ["H", 0.6667, 0.1667, 0.3482], ["H", 0.8333, 0.5, 0.3482], ["H", 0.0, 0.8333, 0.3482], ["H", 1.0, 0.3333, 0.3482], ["Ga", 0.9994, 0.5055, 0.0004], ["Ga", 0.1746, 0.8438, 0.9979], ["Ga", 0.0017, 0.0028, 0.0017], ["Ga", 0.1651, 0.3344, 0.0012], ["Ga", 0.3334, 0.6656, 0.9999], ["Ga", 0.3403, 0.1716, 0.0019], ["Ga", 0.4958, 0.5003, 0.0019], ["Ga", 0.6678, 0.8381, 0.9998], ["Ga", 0.5004, 0.0002, 0.0009], ["Ga", 0.6682, 0.34, 0.0006], ["Ga", 0.8316, 0.6682, 0.0004], ["Ga", 0.838, 0.1695, 0.9992], ["N", 0.1693, 0.6735, 0.0124], ["N", 0.3376, 0.0044, 0.015], ["N", 0.1718, 0.1705, 0.0142], ["N", 0.33, 0.5, 0.0153], ["N", 0.4985, 0.8328, 0.0139], ["N", 0.5029, 0.338, 0.0155], ["N", 0.664, 0.6697, 0.0134], ["N", 0.8342, 0.002, 0.0147], ["N", 0.6692, 0.1703, 0.0126], ["N", 0.8336, 0.5033, 0.0152], ["N", 0.0035, 0.8352, 0.0128], ["N", 1.0, 0.3378, 0.0139], ["Ga", 0.1673, 0.6681, 0.0557], ["Ga", 0.3336, 0.0, 0.0569], ["Ga", 0.1677, 0.1675, 0.0568], ["Ga", 0.3328, 0.5, 0.057], ["Ga", 0.4998, 0.8329, 0.0564], ["Ga", 0.5007, 0.3339, 0.0572], ["Ga", 0.6666, 0.6674, 0.0563], ["Ga", 0.8331, 0.0002, 0.0567], ["Ga", 0.6674, 0.1674, 0.0559], ["Ga", 0.8333, 0.5003, 0.0569], ["Ga", 0.0011, 0.8333, 0.0559], ["Ga", 0.9996, 0.3338, 0.0564], ["N", 0.0, 0.5, 0.0704], ["N", 0.1667, 0.8333, 0.0704], ["N", 0.0, 0.0, 0.0704], ["N", 0.1667, 0.3333, 0.0704], ["N", 0.3333, 0.6667, 0.0704], ["N", 0.3333, 0.1667, 0.0704], ["N", 0.5, 0.5, 0.0704], ["N", 0.6667, 0.8333, 0.0704], ["N", 0.5, 0.0, 0.0704], ["N", 0.6667, 0.3333, 0.0704], ["N", 0.8333, 0.6667, 0.0704], ["N", 0.8333, 0.1667, 0.0704], ["Ga", 0.0, 0.5, 0.113], ["Ga", 0.1667, 0.8333, 0.113], ["Ga", 0.0, 0.0, 0.113], ["Ga", 0.1667, 0.3333, 0.113], ["Ga", 0.3333, 0.6667, 0.113], ["Ga", 0.3333, 0.1667, 0.113], ["Ga", 0.5, 0.5, 0.113], ["Ga", 0.6667, 0.8333, 0.113], ["Ga", 0.5, 0.0, 0.113], ["Ga", 0.6667, 0.3333, 0.113], ["Ga", 0.8333, 0.6667, 0.113], ["Ga", 0.8333, 0.1667, 0.113], ["N", 0.1667, 0.6667, 0.1269], ["N", 0.3333, 1.0, 0.1269], ["N", 0.1667, 0.1667, 0.1269], ["N", 0.3333, 0.5, 0.1269], ["N", 0.5, 0.8333, 0.1269], ["N", 0.5, 0.3333, 0.1269], ["N", 0.6667, 0.6667, 0.1269], ["N", 0.8333, 1.0, 0.1269], ["N", 0.6667, 0.1667, 0.1269], ["N", 0.8333, 0.5, 0.1269], ["N", 0.0, 0.8333, 0.1269], ["N", 1.0, 0.3333, 0.1269], ["Ga", 0.1667, 0.6667, 0.1695], ["Ga", 0.3333, 1.0, 0.1695], ["Ga", 0.1667, 0.1667, 0.1695], ["Ga", 0.3333, 0.5, 0.1695], ["Ga", 0.5, 0.8333, 0.1695], ["Ga", 0.5, 0.3333, 0.1695], ["Ga", 0.6667, 0.6667, 0.1695], ["Ga", 0.8333, 1.0, 0.1695], ["Ga", 0.6667, 0.1667, 0.1695], ["Ga", 0.8333, 0.5, 0.1695], ["Ga", 0.0, 0.8333, 0.1695], ["Ga", 1.0, 0.3333, 0.1695], ["N", 0.0, 0.5, 0.1834], ["N", 0.1667, 0.8333, 0.1834], ["N", 0.0, 0.0, 0.1834], ["N", 0.1667, 0.3333, 0.1834], ["N", 0.3333, 0.6667, 0.1834], ["N", 0.3333, 0.1667, 0.1834], ["N", 0.5, 0.5, 0.1834], ["N", 0.6667, 0.8333, 0.1834], ["N", 0.5, 0.0, 0.1834], ["N", 0.6667, 0.3333, 0.1834], ["N", 0.8333, 0.6667, 0.1834], ["N", 0.8333, 0.1667, 0.1834], ["Ga", 0.0, 0.5, 0.226], ["Ga", 0.1667, 0.8333, 0.226], ["Ga", 0.0, 0.0, 0.226], ["Ga", 0.1667, 0.3333, 0.226], ["Ga", 0.3333, 0.6667, 0.226], ["Ga", 0.3333, 0.1667, 0.226], ["Ga", 0.5, 0.5, 0.226], ["Ga", 0.6667, 0.8333, 0.226], ["Ga", 0.5, 0.0, 0.226], ["Ga", 0.6667, 0.3333, 0.226], ["Ga", 0.8333, 0.6667, 0.226], ["Ga", 0.8333, 0.1667, 0.226], ["N", 0.1667, 0.6667, 0.2399], ["N", 0.3333, 1.0, 0.2399], ["N", 0.1667, 0.1667, 0.2399], ["N", 0.3333, 0.5, 0.2399], ["N", 0.5, 0.8333, 0.2399], ["N", 0.5, 0.3333, 0.2399], ["N", 0.6667, 0.6667, 0.2399], ["N", 0.8333, 1.0, 0.2399], ["N", 0.6667, 0.1667, 0.2399], ["N", 0.8333, 0.5, 0.2399], ["N", 0.0, 0.8333, 0.2399], ["N", 1.0, 0.3333, 0.2399], ["H", 0.3333, 1.0, 0.2621], ["H", 0.1667, 0.1667, 0.2621], ["H", 0.3333, 0.5, 0.2621], ["H", 0.5, 0.8333, 0.2621], ["H", 0.6667, 0.6667, 0.2621], ["H", 0.6667, 0.1667, 0.2621], ["H", 0.8333, 0.5, 0.2621], ["H", 0.0, 0.8333, 0.2621], ["H", 1.0, 0.3333, 0.2621], ["O", 0.3942, 0.1874, 0.9619], ["O", 0.1597, 0.1353, 0.8543], ["Ta", 0.0667, 0.8596, 0.8923], ["O", 0.6407, 0.1036, 0.8672], ["O", 0.2166, 0.4744, 0.7484], ["O", 0.9744, 0.5208, 0.9613], ["O", 0.2392, 0.572, 0.905], ["O", 0.419, 0.4561, 0.9118], ["Ta", 0.5064, 0.3628, 0.9353], ["O", 0.6319, 0.5979, 0.7035], ["O", 0.4815, 0.3148, 0.6951], ["O", 0.6826, 0.3798, 0.8546], ["O", 0.4681, 0.0515, 0.6955], ["Ta", 0.6525, 0.4755, 0.6745], ["O", 0.9146, 0.3511, 0.7303], ["O", 0.9827, 0.6433, 0.6982], ["O", 0.5191, 0.9916, 0.6471], ["O", 0.3844, 0.2084, 0.9099], ["O", 0.8827, 0.3074, 0.8622], ["O", 0.0455, 0.0026, 0.9093], ["O", 0.7748, 0.4347, 0.7686], ["O", 0.9806, 0.8582, 0.8561], ["O", 0.6624, 0.439, 0.9098], ["Ta", 0.7097, 0.283, 0.8859], ["Ta", 0.9795, 0.0182, 0.8403], ["O", 0.2474, 0.3394, 0.7023], ["O", 0.5835, 0.1475, 0.9181], ["O", 0.861, 0.6782, 0.7451], ["O", 0.6156, 0.9401, 0.8197], ["O", 0.9919, 0.1743, 0.6943], ["Ta", 0.3758, 0.0385, 0.9349], ["O", 0.8475, 0.158, 0.9593], ["O", 0.6719, 0.0061, 0.6949], ["Ta", 0.0023, 0.1403, 0.9333], ["O", 0.4578, 0.6534, 0.8052], ["O", 0.6447, 0.321, 0.6494], ["O", 0.5015, 0.9931, 0.9597], ["O", 0.0008, 0.0364, 0.6511], ["O", 0.2888, 0.1525, 0.6495], ["Sc", 0.6501, 0.1578, 0.6696], ["O", 0.0086, 0.5063, 0.6478], ["O", 0.9183, 0.4985, 0.8207], ["O", 0.7879, 0.611, 0.6503], ["O", 0.8269, 0.003, 0.8592], ["Ta", 0.2361, 0.6545, 0.8692], ["O", 0.6598, 0.7698, 0.758], ["Ta", 0.6203, 0.9255, 0.8595], ["O", 0.2324, 0.9094, 0.9597], ["Ta", 0.5279, 0.5899, 0.8329], ["O", 0.389, 0.434, 0.8514], ["O", 0.4249, 0.6787, 0.7067], ["O", 0.5718, 0.8895, 0.9042], ["O", 0.0868, 0.6218, 0.7472], ["O", 0.013, 0.2099, 0.8211], ["O", 0.2055, 0.083, 0.7065], ["Sc", 0.4545, 0.8537, 0.6819], ["O", 0.665, 0.3799, 0.961], ["O", 0.879, 0.2817, 0.7922], ["O", 0.1488, 0.509, 0.6966], ["O", 0.2635, 0.939, 0.9025], ["Ta", 0.0813, 0.3383, 0.7218], ["O", 0.6624, 0.87, 0.9604], ["O", 0.6185, 0.7368, 0.8583], ["O", 0.8559, 0.3854, 0.912], ["O", 0.1953, 0.3399, 0.6498], ["O", 0.3267, 0.6219, 0.9607], ["Ta", 0.2843, 0.477, 0.935], ["O", 0.1477, 0.2907, 0.9089], ["Ta", 0.9016, 0.1226, 0.7828], ["O", 0.4985, 0.4971, 0.6526], ["O", 0.4451, 0.4576, 0.9627], ["Ta", 0.9003, 0.5269, 0.7339], ["Sc", 0.679, 0.2188, 0.7657], ["O", 0.9523, 0.6969, 0.9126], ["Ta", 0.9825, 0.3688, 0.8293], ["O", 0.3879, 0.7978, 0.7598], ["Sc", 0.5557, 0.8373, 0.782], ["Ta", 0.8204, 0.0043, 0.6753], ["Ta", 0.1158, 0.6559, 0.6728], ["Ta", 0.6638, 0.0015, 0.9353], ["O", 0.4067, 0.7954, 0.8585], ["O", 0.6531, 0.5484, 0.8123], ["O", 0.7483, 0.4301, 0.7041], ["Ta", 0.1674, 0.1768, 0.674], ["O", 0.1457, 0.3275, 0.9602], ["O", 0.8166, 0.1547, 0.6501], ["O", 0.8505, 0.8981, 0.7057], ["O", 0.918, 0.9712, 0.8004], ["O", 0.3277, 0.6752, 0.6523], ["Sc", 0.343, 0.5164, 0.6762], ["Ta", 0.7495, 0.7386, 0.7284], ["O", 0.1563, 0.8094, 0.6493], ["O", 0.615, 0.2399, 0.8043], ["Ta", 0.3994, 0.1502, 0.7142], ["O", 0.8361, 0.0687, 0.9122], ["O", 0.7038, 0.8575, 0.6501], ["Ta", 0.8465, 0.5323, 0.937], ["O", 0.7212, 0.0482, 0.7663], ["O", 0.0152, 0.035, 0.9628], ["O", 0.2667, 0.7817, 0.7024], ["O", 0.0292, 0.1934, 0.7535], ["Sc", 0.2886, 0.2837, 0.8809], ["O", 0.1655, 0.5114, 0.8407], ["Ta", 0.2742, 0.6613, 0.7339], ["O", 0.1217, 0.7265, 0.8695], ["O", 0.4916, 0.176, 0.7494], ["O", 0.8147, 0.6528, 0.9611], ["Ta", 0.7258, 0.4258, 0.8129]]}, "structure_after_r2scan": {"lattice_angstrom": [[9.567, 5.524, 0.0], [-9.567, 5.524, 0.0], [0.0, 0.0, 45.975]], "sites_fractional": [["Ga", 0.9993, 0.4973, 0.6084], ["Ga", 0.165, 0.8307, 0.61], ["Ga", 0.9991, 0.0009, 0.6102], ["Ga", 0.1677, 0.3322, 0.61], ["Ga", 0.3313, 0.6671, 0.6111], ["Ga", 0.3293, 0.1636, 0.6101], ["Ga", 0.498, 0.4981, 0.6116], ["Ga", 0.6681, 0.8325, 0.6102], ["Ga", 0.4992, 0.9958, 0.6083], ["Ga", 0.6639, 0.3313, 0.6086], ["Ga", 0.8284, 0.6597, 0.6117], ["Ga", 0.8324, 0.165, 0.6098], ["N", 0.1671, 0.6659, 0.5954], ["N", 0.3317, 0.9981, 0.5964], ["N", 0.1643, 0.1648, 0.5955], ["N", 0.3337, 0.5013, 0.597], ["N", 0.4999, 0.8285, 0.5961], ["N", 0.4959, 0.3314, 0.5965], ["N", 0.6648, 0.6639, 0.597], ["N", 0.8331, 0.9994, 0.5959], ["N", 0.6664, 0.1659, 0.5956], ["N", 0.8317, 0.4974, 0.5957], ["N", 0.9953, 0.8304, 0.598], ["N", 1.0, 0.3297, 0.5963], ["Ga", 0.1675, 0.6669, 0.5536], ["Ga", 0.3329, 1.0, 0.5539], ["Ga", 0.1662, 0.1665, 0.5536], ["Ga", 0.3338, 0.5007, 0.5544], ["Ga", 0.4999, 0.8319, 0.5538], ["Ga", 0.499, 0.3334, 0.554], ["Ga", 0.6663, 0.6661, 0.5544], ["Ga", 0.8334, 0.0, 0.5538], ["Ga", 0.6671, 0.1668, 0.5535], ["Ga", 0.8332, 0.5002, 0.5536], ["Ga", 0.9989, 0.8328, 0.5546], ["Ga", 0.0002, 0.3325, 0.5538], ["N", 0.0, 0.5, 0.5399], ["N", 0.1667, 0.8333, 0.5399], ["N", 0.0, 0.0, 0.5399], ["N", 0.1667, 0.3333, 0.5399], ["N", 0.3333, 0.6667, 0.5399], ["N", 0.3333, 0.1667, 0.5399], ["N", 0.5, 0.5, 0.5399], ["N", 0.6667, 0.8333, 0.5399], ["N", 0.5, 0.0, 0.5399], ["N", 0.6667, 0.3333, 0.5399], ["N", 0.8333, 0.6667, 0.5399], ["N", 0.8333, 0.1667, 0.5399], ["Ga", 0.0, 0.5, 0.4973], ["Ga", 0.1667, 0.8333, 0.4973], ["Ga", 0.0, 0.0, 0.4973], ["Ga", 0.1667, 0.3333, 0.4973], ["Ga", 0.3333, 0.6667, 0.4973], ["Ga", 0.3333, 0.1667, 0.4973], ["Ga", 0.5, 0.5, 0.4973], ["Ga", 0.6667, 0.8333, 0.4973], ["Ga", 0.5, 0.0, 0.4973], ["Ga", 0.6667, 0.3333, 0.4973], ["Ga", 0.8333, 0.6667, 0.4973], ["Ga", 0.8333, 0.1667, 0.4973], ["N", 0.1667, 0.6667, 0.4834], ["N", 0.3333, 1.0, 0.4834], ["N", 0.1667, 0.1667, 0.4834], ["N", 0.3333, 0.5, 0.4834], ["N", 0.5, 0.8333, 0.4834], ["N", 0.5, 0.3333, 0.4834], ["N", 0.6667, 0.6667, 0.4834], ["N", 0.8333, 1.0, 0.4834], ["N", 0.6667, 0.1667, 0.4834], ["N", 0.8333, 0.5, 0.4834], ["N", 0.0, 0.8333, 0.4834], ["N", 1.0, 0.3333, 0.4834], ["Ga", 0.1667, 0.6667, 0.4408], ["Ga", 0.3333, 1.0, 0.4408], ["Ga", 0.1667, 0.1667, 0.4408], ["Ga", 0.3333, 0.5, 0.4408], ["Ga", 0.5, 0.8333, 0.4408], ["Ga", 0.5, 0.3333, 0.4408], ["Ga", 0.6667, 0.6667, 0.4408], ["Ga", 0.8333, 1.0, 0.4408], ["Ga", 0.6667, 0.1667, 0.4408], ["Ga", 0.8333, 0.5, 0.4408], ["Ga", 0.0, 0.8333, 0.4408], ["Ga", 1.0, 0.3333, 0.4408], ["N", 0.0, 0.5, 0.4269], ["N", 0.1667, 0.8333, 0.4269], ["N", 0.0, 0.0, 0.4269], ["N", 0.1667, 0.3333, 0.4269], ["N", 0.3333, 0.6667, 0.4269], ["N", 0.3333, 0.1667, 0.4269], ["N", 0.5, 0.5, 0.4269], ["N", 0.6667, 0.8333, 0.4269], ["N", 0.5, 0.0, 0.4269], ["N", 0.6667, 0.3333, 0.4269], ["N", 0.8333, 0.6667, 0.4269], ["N", 0.8333, 0.1667, 0.4269], ["Ga", 0.0, 0.5, 0.3843], ["Ga", 0.1667, 0.8333, 0.3843], ["Ga", 0.0, 0.0, 0.3843], ["Ga", 0.1667, 0.3333, 0.3843], ["Ga", 0.3333, 0.6667, 0.3843], ["Ga", 0.3333, 0.1667, 0.3843], ["Ga", 0.5, 0.5, 0.3843], ["Ga", 0.6667, 0.8333, 0.3843], ["Ga", 0.5, 0.0, 0.3843], ["Ga", 0.6667, 0.3333, 0.3843], ["Ga", 0.8333, 0.6667, 0.3843], ["Ga", 0.8333, 0.1667, 0.3843], ["N", 0.1667, 0.6667, 0.3704], ["N", 0.3333, 1.0, 0.3704], ["N", 0.1667, 0.1667, 0.3704], ["N", 0.3333, 0.5, 0.3704], ["N", 0.5, 0.8333, 0.3704], ["N", 0.5, 0.3333, 0.3704], ["N", 0.6667, 0.6667, 0.3704], ["N", 0.8333, 1.0, 0.3704], ["N", 0.6667, 0.1667, 0.3704], ["N", 0.8333, 0.5, 0.3704], ["N", 0.0, 0.8333, 0.3704], ["N", 1.0, 0.3333, 0.3704], ["H", 0.3333, 1.0, 0.3482], ["H", 0.1667, 0.1667, 0.3482], ["H", 0.3333, 0.5, 0.3482], ["H", 0.5, 0.8333, 0.3482], ["H", 0.6667, 0.6667, 0.3482], ["H", 0.6667, 0.1667, 0.3482], ["H", 0.8333, 0.5, 0.3482], ["H", 0.0, 0.8333, 0.3482], ["H", 1.0, 0.3333, 0.3482], ["Ga", 0.9997, 0.5044, 0.0004], ["Ga", 0.1743, 0.8426, 0.9978], ["Ga", 0.0017, 0.0018, 0.0015], ["Ga", 0.1655, 0.3332, 0.0011], ["Ga", 0.3335, 0.6642, 0.9995], ["Ga", 0.3407, 0.1706, 0.0017], ["Ga", 0.4964, 0.4994, 0.0017], ["Ga", 0.6681, 0.8375, 0.9998], ["Ga", 0.5002, 0.9983, 0.0008], ["Ga", 0.6687, 0.3388, 0.0007], ["Ga", 0.8315, 0.6668, 1.0], ["Ga", 0.8381, 0.1683, 0.999], ["N", 0.1699, 0.6727, 0.0123], ["N", 0.3379, 0.0037, 0.0149], ["N", 0.1722, 0.1695, 0.0141], ["N", 0.3304, 0.4988, 0.0151], ["N", 0.4983, 0.8313, 0.0139], ["N", 0.5033, 0.3372, 0.0154], ["N", 0.6645, 0.6689, 0.0133], ["N", 0.8349, 0.0016, 0.0147], ["N", 0.6691, 0.1687, 0.0125], ["N", 0.8339, 0.5025, 0.0152], ["N", 0.0032, 0.834, 0.0128], ["N", 0.0004, 0.3368, 0.0138], ["Ga", 0.1674, 0.6681, 0.0556], ["Ga", 0.3337, 0.0, 0.0568], ["Ga", 0.1678, 0.1674, 0.0567], ["Ga", 0.3328, 0.4999, 0.0569], ["Ga", 0.4996, 0.8326, 0.0563], ["Ga", 0.5007, 0.3339, 0.0571], ["Ga", 0.6666, 0.6673, 0.0561], ["Ga", 0.8332, 0.0003, 0.0566], ["Ga", 0.6674, 0.1672, 0.0558], ["Ga", 0.8334, 0.5003, 0.0568], ["Ga", 0.0008, 0.833, 0.0558], ["Ga", 0.9996, 0.3337, 0.0563], ["N", 0.0, 0.5, 0.0704], ["N", 0.1667, 0.8333, 0.0704], ["N", 0.0, 0.0, 0.0704], ["N", 0.1667, 0.3333, 0.0704], ["N", 0.3333, 0.6667, 0.0704], ["N", 0.3333, 0.1667, 0.0704], ["N", 0.5, 0.5, 0.0704], ["N", 0.6667, 0.8333, 0.0704], ["N", 0.5, 0.0, 0.0704], ["N", 0.6667, 0.3333, 0.0704], ["N", 0.8333, 0.6667, 0.0704], ["N", 0.8333, 0.1667, 0.0704], ["Ga", 0.0, 0.5, 0.113], ["Ga", 0.1667, 0.8333, 0.113], ["Ga", 0.0, 0.0, 0.113], ["Ga", 0.1667, 0.3333, 0.113], ["Ga", 0.3333, 0.6667, 0.113], ["Ga", 0.3333, 0.1667, 0.113], ["Ga", 0.5, 0.5, 0.113], ["Ga", 0.6667, 0.8333, 0.113], ["Ga", 0.5, 0.0, 0.113], ["Ga", 0.6667, 0.3333, 0.113], ["Ga", 0.8333, 0.6667, 0.113], ["Ga", 0.8333, 0.1667, 0.113], ["N", 0.1667, 0.6667, 0.1269], ["N", 0.3333, 1.0, 0.1269], ["N", 0.1667, 0.1667, 0.1269], ["N", 0.3333, 0.5, 0.1269], ["N", 0.5, 0.8333, 0.1269], ["N", 0.5, 0.3333, 0.1269], ["N", 0.6667, 0.6667, 0.1269], ["N", 0.8333, 1.0, 0.1269], ["N", 0.6667, 0.1667, 0.1269], ["N", 0.8333, 0.5, 0.1269], ["N", 0.0, 0.8333, 0.1269], ["N", 1.0, 0.3333, 0.1269], ["Ga", 0.1667, 0.6667, 0.1695], ["Ga", 0.3333, 1.0, 0.1695], ["Ga", 0.1667, 0.1667, 0.1695], ["Ga", 0.3333, 0.5, 0.1695], ["Ga", 0.5, 0.8333, 0.1695], ["Ga", 0.5, 0.3333, 0.1695], ["Ga", 0.6667, 0.6667, 0.1695], ["Ga", 0.8333, 1.0, 0.1695], ["Ga", 0.6667, 0.1667, 0.1695], ["Ga", 0.8333, 0.5, 0.1695], ["Ga", 0.0, 0.8333, 0.1695], ["Ga", 1.0, 0.3333, 0.1695], ["N", 0.0, 0.5, 0.1834], ["N", 0.1667, 0.8333, 0.1834], ["N", 0.0, 0.0, 0.1834], ["N", 0.1667, 0.3333, 0.1834], ["N", 0.3333, 0.6667, 0.1834], ["N", 0.3333, 0.1667, 0.1834], ["N", 0.5, 0.5, 0.1834], ["N", 0.6667, 0.8333, 0.1834], ["N", 0.5, 0.0, 0.1834], ["N", 0.6667, 0.3333, 0.1834], ["N", 0.8333, 0.6667, 0.1834], ["N", 0.8333, 0.1667, 0.1834], ["Ga", 0.0, 0.5, 0.226], ["Ga", 0.1667, 0.8333, 0.226], ["Ga", 0.0, 0.0, 0.226], ["Ga", 0.1667, 0.3333, 0.226], ["Ga", 0.3333, 0.6667, 0.226], ["Ga", 0.3333, 0.1667, 0.226], ["Ga", 0.5, 0.5, 0.226], ["Ga", 0.6667, 0.8333, 0.226], ["Ga", 0.5, 0.0, 0.226], ["Ga", 0.6667, 0.3333, 0.226], ["Ga", 0.8333, 0.6667, 0.226], ["Ga", 0.8333, 0.1667, 0.226], ["N", 0.1667, 0.6667, 0.2399], ["N", 0.3333, 1.0, 0.2399], ["N", 0.1667, 0.1667, 0.2399], ["N", 0.3333, 0.5, 0.2399], ["N", 0.5, 0.8333, 0.2399], ["N", 0.5, 0.3333, 0.2399], ["N", 0.6667, 0.6667, 0.2399], ["N", 0.8333, 1.0, 0.2399], ["N", 0.6667, 0.1667, 0.2399], ["N", 0.8333, 0.5, 0.2399], ["N", 0.0, 0.8333, 0.2399], ["N", 1.0, 0.3333, 0.2399], ["H", 0.3333, 1.0, 0.2621], ["H", 0.1667, 0.1667, 0.2621], ["H", 0.3333, 0.5, 0.2621], ["H", 0.5, 0.8333, 0.2621], ["H", 0.6667, 0.6667, 0.2621], ["H", 0.6667, 0.1667, 0.2621], ["H", 0.8333, 0.5, 0.2621], ["H", 0.0, 0.8333, 0.2621], ["H", 1.0, 0.3333, 0.2621], ["O", 0.3943, 0.1844, 0.9618], ["O", 0.1636, 0.1275, 0.8541], ["Ta", 0.0701, 0.854, 0.8922], ["O", 0.6463, 0.0955, 0.8672], ["O", 0.2159, 0.4681, 0.7483], ["O", 0.9758, 0.5174, 0.9612], ["O", 0.2445, 0.5657, 0.9045], ["O", 0.4204, 0.449, 0.9114], ["Ta", 0.5096, 0.3598, 0.935], ["O", 0.628, 0.5895, 0.7033], ["O", 0.4786, 0.306, 0.6946], ["O", 0.6852, 0.3702, 0.8549], ["O", 0.4674, 0.0461, 0.696], ["Ta", 0.6502, 0.469, 0.6743], ["O", 0.9153, 0.3469, 0.7298], ["O", 0.9811, 0.6334, 0.6979], ["O", 0.5165, 0.9875, 0.6473], ["O", 0.3907, 0.2035, 0.9097], ["O", 0.888, 0.303, 0.8627], ["O", 0.048, 0.9979, 0.909], ["O", 0.7738, 0.4258, 0.7689], ["O", 0.9856, 0.8501, 0.8557], ["O", 0.6654, 0.4371, 0.9098], ["Ta", 0.7148, 0.275, 0.8856], ["Ta", 0.9832, 0.0098, 0.84], ["O", 0.2464, 0.333, 0.7024], ["O", 0.5877, 0.1394, 0.9185], ["O", 0.8566, 0.6691, 0.7446], ["O", 0.6225, 0.9328, 0.8199], ["O", 0.9907, 0.1689, 0.6941], ["Ta", 0.3762, 0.0337, 0.9353], ["O", 0.8474, 0.1558, 0.9591], ["O", 0.6708, 0.0018, 0.6949], ["Ta", 0.0047, 0.1368, 0.933], ["O", 0.4585, 0.6439, 0.8051], ["O", 0.6419, 0.3152, 0.6489], ["O", 0.499, 0.986, 0.9598], ["O", 0.9989, 0.0323, 0.6509], ["O", 0.2876, 0.1476, 0.6491], ["Sc", 0.6479, 0.1537, 0.67], ["O", 0.0101, 0.5007, 0.6475], ["O", 0.9194, 0.4907, 0.8211], ["O", 0.7854, 0.6052, 0.6503], ["O", 0.8311, 0.9919, 0.8596], ["Ta", 0.241, 0.6496, 0.869], ["O", 0.6549, 0.7612, 0.7577], ["Ta", 0.6258, 0.9161, 0.8598], ["O", 0.2302, 0.9063, 0.9596], ["Ta", 0.5284, 0.5803, 0.8327], ["O", 0.3887, 0.4258, 0.8514], ["O", 0.4249, 0.674, 0.7069], ["O", 0.5796, 0.8833, 0.9043], ["O", 0.0852, 0.6155, 0.7469], ["O", 0.011, 0.2004, 0.8215], ["O", 0.2036, 0.077, 0.706], ["Sc", 0.4542, 0.8495, 0.6821], ["O", 0.6665, 0.3736, 0.9609], ["O", 0.878, 0.2739, 0.7927], ["O", 0.1499, 0.5029, 0.6965], ["O", 0.267, 0.9342, 0.9025], ["Ta", 0.0801, 0.3314, 0.722], ["O", 0.6644, 0.869, 0.9606], ["O", 0.6218, 0.7272, 0.8581], ["O", 0.8582, 0.3811, 0.9122], ["O", 0.1948, 0.3356, 0.6498], ["O", 0.3261, 0.6171, 0.9606], ["Ta", 0.2876, 0.4724, 0.9349], ["O", 0.1515, 0.2855, 0.9088], ["Ta", 0.8986, 0.1145, 0.7832], ["O", 0.4964, 0.4911, 0.6524], ["O", 0.4487, 0.4566, 0.9625], ["Ta", 0.8987, 0.5204, 0.7335], ["Sc", 0.6736, 0.2091, 0.7659], ["O", 0.9535, 0.6922, 0.9125], ["Ta", 0.9859, 0.3631, 0.8295], ["O", 0.3852, 0.7897, 0.7603], ["Sc", 0.5537, 0.8288, 0.7824], ["Ta", 0.8191, 0.9995, 0.6753], ["Ta", 0.1169, 0.65, 0.6725], ["Ta", 0.6662, 0.9997, 0.9352], ["O", 0.4128, 0.7904, 0.8584], ["O", 0.6527, 0.5376, 0.8124], ["O", 0.7452, 0.421, 0.7037], ["Ta", 0.1666, 0.1716, 0.6737], ["O", 0.1475, 0.3239, 0.9601], ["O", 0.8138, 0.1502, 0.6502], ["O", 0.8456, 0.8893, 0.7051], ["O", 0.9193, 0.9638, 0.8002], ["O", 0.326, 0.6706, 0.6524], ["Sc", 0.3421, 0.511, 0.6767], ["Ta", 0.7451, 0.7307, 0.7283], ["O", 0.1542, 0.8024, 0.6492], ["O", 0.6131, 0.231, 0.8046], ["Ta", 0.3965, 0.1432, 0.7145], ["O", 0.8398, 0.0687, 0.9119], ["O", 0.7019, 0.8541, 0.6499], ["Ta", 0.8475, 0.5277, 0.9369], ["O", 0.7179, 0.0408, 0.7666], ["O", 0.0153, 0.0312, 0.9627], ["O", 0.2655, 0.7755, 0.7025], ["O", 0.0253, 0.1867, 0.7535], ["Sc", 0.291, 0.2757, 0.8807], ["O", 0.1691, 0.5064, 0.8403], ["Ta", 0.2728, 0.6547, 0.7341], ["O", 0.1263, 0.7208, 0.8702], ["O", 0.4879, 0.1702, 0.7497], ["O", 0.813, 0.6471, 0.9608], ["Ta", 0.7274, 0.417, 0.8126]]}, "definitions": "The barrier for holes is the channel's valence edge less the insulator's, and that for electrons is the insulator's conduction edge less the channel's. By our own rule, the glass's valence edge passes over one filled level for every 20 anions, which in oxides usually puts it 0.2 to 0.7 eV under the highest, and with nitrogen can put it further. Its conduction edge passes over up to as many empty levels that are spread over fewer than ten atoms.", "run_times": ["r²SCAN and HSE06 on the channel's crystal (4 atoms): 11 s on 16 vCPUs (Intel Xeon).", "melt, quench and vibrations of the glass with PET-MAD, 6 runs (99 atoms): 1,970 to 3,091 s each on 4 vCPUs (AMD EPYC).", "r²SCAN relaxation of the glass in the DFT code, 6 runs (99 atoms): 125 to 1,124 s each on 16 vCPUs (AMD EPYC, Intel Xeon).", "levels of the glass in the DFT code, once with HSE06 and twice with dielectric-dependent PBE0, 6 runs (99 atoms): 198 to 1,037 s each on 16 vCPUs (AMD EPYC, Intel Xeon).", "melt and quench of the insulator on the channel with PET-MAD, 10 runs (276 atoms): 581 to 1,950 s each on 16 vCPUs (AMD EPYC, Intel Xeon).", "r²SCAN relaxation of the stack in the DFT code, 10 runs (366 atoms): 359 to 1,039 s each on 16 vCPUs (AMD EPYC, Intel Xeon)."]}